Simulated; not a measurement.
{"formula": "CaFeTi2O6", "space_group": "P4_2/nmc", "property": "effective masses", "method": {"name": "r²SCAN+U without spin–orbit coupling or phonons, as the bare bands' conductivity masses, averaged over each edge's carriers at 300 K", "program": "The DFT code and BoltzTraP2 26.3.1"}, "notes": ["A carrier's mass is the harmonic mean over directions.", "The distance to the next band is the least at one k-point, among the states within 0.1 eV of the edge.", "A density-of-states mass is that of one band with both spins which would hold as many carriers.", "The moments are held in their order, which a real crystal may have lost at 300 K. Another order, even of nearly the same energy, can halve or double a heavy mass.", "These masses can depend strongly on the U, and with the same U two codes differed by a quarter in one of our tests. Real carriers in such a crystal may hop as small polarons, which are left out.", "The remaining notes are on the crystal's structure and ground state.", "In our tests on oxides, the gap in r²SCAN with a U missed measured ones by 0.5 eV on average, and was about as often too wide as too narrow.", "r²SCAN+U can choose the wrong magnetic order, or give one to a crystal that really has none."], "caution": "Some of these results are doubtful; see the notes after them.", "structure": {"origin_choice": 2, "cell": {"a": 7.495, "c": 7.582}, "sites": [["Ca", "4d", 0.25, 0.25, 0.2227], ["Fe", "2a", 0.75, 0.25, 0.75], ["Fe", "2b", 0.75, 0.25, 0.25], ["Ti", "8e", 0, 0, 0], ["O", "8f", 0.0569, 0.9431, 0.25], ["O", "8g", 0.25, 0.0561, 0.9636], ["O", "8g", 0.25, 0.5418, 0.5726]], "relaxed_in": "r²SCAN+U (U = 2.5 eV on Fe and 1.4 eV on Ti)", "starting_structure": "a calculated one from the Materials Project"}, "values": {"electron_mass_mₑ": 1.0, "electron_masses_by_direction_mₑ": {"in the ab plane": 0.87, "along c": 1.4}, "electron_density_of_states_mass_mₑ": 0.64, "effective_density_of_conduction_states_at_300_K_per_cm3": 1.3e+19, "conduction_bottom_at": "Γ", "distance_to_the_next_conduction_band_of_its_spin_eV": 0.04, "distance_to_the_conduction_bottom_of_the_other_spin_eV": 0.07, "hole_mass_mₑ": 12, "hole_masses_by_direction_mₑ": {"in the ab plane": 13, "along c": 9.7}, "hole_density_of_states_mass_mₑ": 5.1, "effective_density_of_valence_states_at_300_K_per_cm3": 2.9e+20, "valence_top_at": "Γ", "distance_to_the_next_valence_band_of_its_spin_eV": 0.0, "distance_to_the_valence_top_of_the_other_spin_eV": 0.4}, "ground_state": {"method": "r²SCAN+U", "program": "dft", "energy_above_hull_meV_per_atom": 11, "magnetic_order": "ferromagnetic", "kind_of_order_is_decided_in_this_method": false}, "notes_on_the_results": {"notes": ["The remaining notes are on the crystal's structure and ground state.", "The magnetic order is undecided, since the lowest states are too close to rank with confidence.", "The gap depends on the order: in r²SCAN+U and on the same k-points, another state, with opposed spins and no net moment, has a gap that is 0.10 eV wider."], "on_the_method": {"known_error": "We have no test on magnets or on bands as narrow as its holes', whose masses depend strongly on the functional and the U, and whose real carriers often hop as small polarons."}}, "run_times": {"this_property": ["r²SCAN+U single point with band energies, 7 runs (40 atoms, 96 k-points, spin-polarised): from 46 s (bands at 24 k-points) to 3.2 min (bands at 159 k-points) on 16 vCPUs (AMD EPYC), summing to 16 min.", "BoltzTraP2, band interpolation and Boltzmann transport (40 atoms, 17 bands, 256 irreducible k-points): 5 s on 4 vCPUs (Intel Xeon).", "Together these used 4.2 vCPU-hours."]}}